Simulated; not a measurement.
{"material": "amorphous P₀.₉B₀.₁O₂.₄ on 4H-SiC", "family": "amorphous insulators on GaN and silicon carbide", "design": {"channel": "4H-SiC", "host": "P", "guest": "B", "share": 0.1, "nitrogen": 0}, "what": "one cell of amorphous P₀.₉B₀.₁O₂.₄", "formula": "B3O77P29", "method": "Quenched from the melt with the learned potential PET-MAD, which also gave the vibrations, and relaxed with its cell in r²SCAN (our DFT code). The gap with vibrations is from one snapshot, so its difference from the gap at rest is noisy. A gap is at Γ. It passes over one filled level for every 20 anions, and up to as many empty ones that are spread over fewer than ten atoms. The optical permittivity is from r²SCAN in VASP.", "check_against_measurements": {"summary": "Barriers for holes were compared with 18 photoemission values from three groups, mostly of simple oxides on GaN. A change of insulator within one group's values was 0.63 eV off, against 1.03 eV for predicting no change, but among the metal oxides alone it was hardly better than predicting no change. Barriers for electrons failed the same check (1.6 eV off, no better than no change), and oxynitrides, the interface's own dipole and the other properties are unchecked.", "properties": {"barrier for holes": {"bar": "missed, with an error in a change of 0.63 eV, where 0.5 was allowed and predicting no change gives 1.03", "least_change_taken_as_resolved": "0.65 eV"}}, "failed": {"barrier for electrons": "an error in a change of 1.63 eV, against a bar of 0.50 and 1.60 for predicting no change"}}, "known_limit": "Against 12 measured cases on GaN and SiC, ten of this method's conduction edges were within about 0.8 eV, as often high as low. MgO's was about 3 eV too low, and that of an oxide of Al and Ti 1.5 eV too high. So a change in the barrier for electrons between insulators was no better than predicting none.", "caveats": ["By our own rule, a cell is partly crystallised if its cations' strongest Bragg peak is over half a perfect crystal's. Glassy ones have 0.15 to 0.4 of it, and some lie between.", "The hybrid's gaps of these glasses can miss those of real films by about 2 eV either way. Silica's is 9.9 eV against a measured 8.9 (Afanas'ev and Stesmans, 2000), and MgO's barriers on GaN are 2.3 eV for holes and 0.1 for electrons, against a measured 1.2 and 2.8 (Supardan and colleagues, 2019)."], "quench_ps": 14.4, "partly_crystallised": false, "density_g_cm3": 1.792, "optical_permittivity_zz": 1.897, "gap_ev": {"r2scan": 5.347, "hse06": 6.462, "dielectric_dependent_pbe0": 10.224, "dielectric_dependent_pbe0_with_vibrations": 9.203}, "cations": {"B": {"anions_around": 3.667, "median_bond_angstrom": 1.424}, "P": {"anions_around": 4.0, "median_bond_angstrom": 1.569}}, "largest_force_left_ev_angstrom": 0.954, "structure_from_learned_potential": {"lattice_angstrom": [[12.833, 0.0, 0.0], [0.0, 12.833, 0.0], [0.0, 0.0, 12.833]], "sites_fractional": [["P", 0.411, 0.8657, 0.6817], ["O", 0.2096, 0.8778, 0.8197], ["O", 0.3243, 0.4526, 0.3507], ["P", 0.6365, 0.1566, 0.7344], ["O", 0.4674, 0.7446, 0.4396], ["O", 0.4396, 0.6506, 0.1194], ["O", 0.0615, 0.6037, 0.9023], ["O", 0.7659, 0.0278, 0.1699], ["O", 0.3572, 0.9668, 0.7288], ["O", 0.356, 0.2578, 0.3442], ["O", 0.9868, 0.7867, 0.3631], ["O", 0.0831, 0.2802, 0.2289], ["O", 0.8286, 0.2132, 0.1172], ["O", 0.7602, 0.8611, 0.2645], ["O", 0.6793, 0.0799, 0.5248], ["B", 0.2316, 0.4369, 0.7561], ["O", 0.5716, 0.3291, 0.3194], ["O", 0.9781, 0.5836, 0.3734], ["P", 0.9374, 0.5822, 0.1216], ["P", 0.3308, 0.314, 0.6303], ["O", 0.1131, 0.5011, 0.4941], ["P", 0.0023, 0.4933, 0.4645], ["P", 0.5794, 0.1449, 0.5636], ["O", 0.431, 0.2951, 0.9649], ["O", 0.0196, 0.241, 0.5115], ["O", 0.6931, 0.5702, 0.0125], ["O", 0.8168, 0.6851, 0.3373], ["O", 0.4585, 0.4566, 0.0781], ["P", 0.2975, 0.3461, 0.3998], ["P", 0.0661, 0.0833, 0.7216], ["O", 0.2736, 0.0549, 0.8886], ["O", 0.8181, 0.9506, 0.5872], ["O", 0.8296, 0.5374, 0.1547], ["P", 0.5756, 0.2544, 0.2356], ["P", 0.9473, 0.6878, 0.3272], ["O", 0.2487, 0.6366, 0.3158], ["O", 0.6697, 0.1773, 0.2336], ["O", 0.4352, 0.9397, 0.3735], ["O", 0.5519, 0.0842, 0.6716], ["O", 0.8829, 0.8759, 0.1059], ["P", 0.2296, 0.7671, 0.7735], ["P", 0.7072, 0.5643, 0.1247], ["O", 0.1814, 0.3237, 0.3959], ["O", 0.9101, 0.476, 0.5277], ["B", 0.9091, 0.0632, 0.3367], ["P", 0.3659, 0.2018, 0.2312], ["P", 0.3861, 0.5559, 0.0918], ["O", 0.7172, 0.6991, 0.1644], ["O", 0.9595, 0.6733, 0.2049], ["P", 0.9078, 0.8134, 0.8209], ["O", 0.6311, 0.7396, 0.3354], ["O", 0.2892, 0.1232, 0.2106], ["P", 0.7843, 0.1484, 0.1973], ["P", 0.4542, 0.3341, 0.0677], ["P", 0.8397, 0.9306, 0.1936], ["O", 0.5039, 0.1612, 0.4822], ["P", 0.7342, 0.7418, 0.2717], ["O", 0.1184, 0.8614, 0.5935], ["O", 0.2711, 0.702, 0.8666], ["O", 0.3005, 0.51, 0.1685], ["O", 0.4196, 0.2545, 0.6653], ["O", 0.1494, 0.3705, 0.7609], ["O", 0.9113, 0.6537, 0.023], ["O", 0.5898, 0.8617, 0.4846], ["O", 0.8213, 0.8835, 0.8357], ["O", 0.9939, 0.7973, 0.9142], ["O", 0.5622, 0.2981, 0.119], ["O", 0.1367, 0.7161, 0.7264], ["O", 0.7416, 0.0917, 0.7124], ["O", 0.2228, 0.2563, 0.6338], ["O", 0.0282, 0.0659, 0.6052], ["P", 0.3263, 0.5871, 0.8712], ["O", 0.511, 0.837, 0.7234], ["O", 0.9749, 0.833, 0.7214], ["O", 0.8549, 0.1469, 0.5672], ["O", 0.9994, 0.3977, 0.3692], ["O", 0.9171, 0.9749, 0.2772], ["O", 0.021, 0.5076, 0.111], ["O", 0.4298, 0.5858, 0.8275], ["O", 0.9958, 0.694, 0.5825], ["O", 0.6416, 0.6617, 0.5203], ["O", 0.312, 0.4211, 0.6858], ["O", 0.6429, 0.5158, 0.2053], ["O", 0.6214, 0.1938, 0.8386], ["O", 0.0058, 0.0342, 0.8027], ["O", 0.9649, 0.0667, 0.4268], ["O", 0.8869, 0.6871, 0.829], ["P", 0.9738, 0.6726, 0.9185], ["P", 0.0927, 0.3611, 0.3064], ["O", 0.6351, 0.2348, 0.6328], ["O", 0.2383, 0.5178, 0.8239], ["O", 0.3707, 0.3022, 0.1572], ["O", 0.0758, 0.2049, 0.7343], ["P", 0.0486, 0.7802, 0.6331], ["O", 0.4838, 0.1678, 0.2362], ["P", 0.9714, 0.14, 0.5243], ["P", 0.2511, 0.5307, 0.2794], ["P", 0.7775, 0.0546, 0.5991], ["B", 0.1467, 0.2792, 0.7076], ["O", 0.3204, 0.7792, 0.6926], ["O", 0.1491, 0.4665, 0.2691], ["O", 0.4044, 0.8912, 0.561], ["O", 0.8433, 0.1425, 0.3065], ["P", 0.4661, 0.8705, 0.4561], ["O", 0.1839, 0.0415, 0.71], ["O", 0.3139, 0.5597, 0.9906], ["P", 0.5929, 0.7382, 0.4547], ["P", 0.2567, 0.9931, 0.7966], ["O", 0.3412, 0.35, 0.5101]]}, "structure_after_r2scan": {"lattice_angstrom": [[12.192, -0.177, -1.528], [-0.177, 13.275, 0.493], [-1.528, 0.493, 12.595]], "sites_fractional": [["P", 0.3966, 0.8113, 0.6166], ["O", 0.2892, 0.8679, 0.7888], ["O", 0.2766, 0.4452, 0.3156], ["P", 0.7054, 0.0476, 0.7614], ["O", 0.4939, 0.7362, 0.3781], ["O", 0.3621, 0.6127, 0.1782], ["O", 0.0594, 0.679, 0.9965], ["O", 0.7865, 0.0529, 0.1624], ["O", 0.3608, 0.9244, 0.6267], ["O", 0.3675, 0.2786, 0.3583], ["O", 0.0675, 0.7263, 0.3781], ["O", 0.0139, 0.2175, 0.2758], ["O", 0.772, 0.247, 0.1268], ["O", 0.8236, 0.9049, 0.2963], ["O", 0.6705, 0.1317, 0.5355], ["B", 0.2452, 0.441, 0.7312], ["O", 0.6205, 0.2964, 0.3243], ["O", 0.951, 0.5571, 0.361], ["P", 0.8611, 0.6076, 0.1104], ["P", 0.3691, 0.3411, 0.639], ["O", 0.1392, 0.4819, 0.4693], ["P", 0.0164, 0.4731, 0.4547], ["P", 0.5782, 0.1144, 0.6083], ["O", 0.3421, 0.33, 0.9651], ["O", 0.0669, 0.2593, 0.593], ["O", 0.5488, 0.6801, 0.0605], ["O", 0.8565, 0.7196, 0.3556], ["O", 0.41, 0.4396, 0.1278], ["P", 0.2925, 0.3522, 0.3975], ["P", 0.1563, 0.0786, 0.7542], ["O", 0.4439, 0.0047, 0.8093], ["O", 0.8121, 0.9989, 0.5147], ["O", 0.74, 0.6006, 0.1248], ["P", 0.5667, 0.2284, 0.2437], ["P", 0.968, 0.6708, 0.3296], ["O", 0.1262, 0.5794, 0.2417], ["O", 0.6378, 0.1416, 0.2177], ["O", 0.3919, 0.9127, 0.3202], ["O", 0.6094, 0.0011, 0.664], ["O", 0.9265, 0.9189, 0.1425], ["P", 0.2507, 0.7611, 0.7512], ["P", 0.6399, 0.6626, 0.1567], ["O", 0.1781, 0.2985, 0.3946], ["O", 0.9538, 0.4523, 0.5369], ["B", 0.9515, 0.1289, 0.3416], ["P", 0.3416, 0.1995, 0.2628], ["P", 0.327, 0.5345, 0.1049], ["O", 0.7138, 0.7775, 0.1789], ["O", 0.9287, 0.6793, 0.2009], ["P", 0.8776, 0.8166, 0.7842], ["O", 0.6852, 0.8119, 0.3653], ["O", 0.2546, 0.1267, 0.271], ["P", 0.7637, 0.16, 0.2001], ["P", 0.3908, 0.3313, 0.0804], ["P", 0.8856, 0.975, 0.2171], ["O", 0.4655, 0.1366, 0.5469], ["P", 0.7703, 0.7977, 0.2962], ["O", 0.0959, 0.8877, 0.5981], ["O", 0.3173, 0.6912, 0.8459], ["O", 0.2107, 0.4774, 0.1164], ["O", 0.4824, 0.3075, 0.6823], ["O", 0.1684, 0.3681, 0.7264], ["O", 0.853, 0.6849, 0.0057], ["O", 0.5687, 0.8629, 0.4811], ["O", 0.7669, 0.8542, 0.7319], ["O", 0.9293, 0.8355, 0.9123], ["O", 0.5088, 0.2802, 0.1252], ["O", 0.1279, 0.7368, 0.7343], ["O", 0.8096, 0.0625, 0.7032], ["O", 0.2683, 0.2674, 0.6298], ["O", 0.0445, 0.0772, 0.6536], ["P", 0.3413, 0.5718, 0.872], ["O", 0.5036, 0.7782, 0.6829], ["O", 0.9738, 0.8565, 0.7297], ["O", 0.8745, 0.1768, 0.5663], ["O", 0.9832, 0.3724, 0.3669], ["O", 0.9699, 0.0364, 0.2994], ["O", 0.9114, 0.5117, 0.1065], ["O", 0.454, 0.5421, 0.878], ["O", 0.9464, 0.7369, 0.5787], ["O", 0.6792, 0.6866, 0.5306], ["O", 0.335, 0.4391, 0.6828], ["O", 0.6359, 0.6262, 0.2679], ["O", 0.7339, 0.015, 0.8747], ["O", 0.1463, 0.0138, 0.8479], ["O", 0.0096, 0.132, 0.4554], ["O", 0.8947, 0.6967, 0.8181], ["P", 0.9489, 0.7168, 0.9451], ["P", 0.0563, 0.3177, 0.3116], ["O", 0.6438, 0.1575, 0.7212], ["O", 0.2407, 0.5255, 0.7892], ["O", 0.3162, 0.274, 0.1557], ["O", 0.1801, 0.1914, 0.7658], ["P", 0.0248, 0.8097, 0.6367], ["O", 0.4636, 0.1616, 0.2708], ["P", 0.001, 0.1635, 0.565], ["P", 0.1659, 0.4848, 0.2211], ["P", 0.791, 0.0814, 0.5746], ["B", 0.1733, 0.2748, 0.6819], ["O", 0.2907, 0.748, 0.6449], ["O", 0.0903, 0.3839, 0.2173], ["O", 0.3697, 0.8068, 0.4898], ["O", 0.8372, 0.158, 0.3195], ["P", 0.4451, 0.8398, 0.4053], ["O", 0.2463, 0.0412, 0.6918], ["O", 0.2972, 0.5568, 0.98], ["P", 0.6199, 0.7598, 0.4502], ["P", 0.3452, 0.966, 0.7366], ["O", 0.3558, 0.3814, 0.5071]]}, "run_times": ["r²SCAN and HSE06 on the channel's crystal in our DFT code (8 atoms): 8 s on 16 vCPUs (Intel Xeon).", "melt, quench and vibrations of the glass with PET-MAD, 6 runs (109 atoms): 2,769 to 3,545 s each on 4 vCPUs (AMD EPYC).", "r²SCAN relaxation of the glass in our DFT code, 5 runs (109 atoms): 585 to 1,845 s each on 16 vCPUs (AMD EPYC, Intel Xeon).", "levels of the glass in our DFT code, once with HSE06 and twice with dielectric-dependent PBE0, 5 runs (109 atoms): 256 to 562 s each on 16 vCPUs (AMD EPYC, Intel Xeon).", "r²SCAN relaxation of the glass in our DFT code, with no result: 3,229 s on 16 vCPUs (Intel Xeon).", "melt and quench of the insulator on the channel with PET-MAD, 10 runs (282 atoms): 1,109 to 1,612 s each on 16 vCPUs (AMD EPYC, Intel Xeon).", "r²SCAN relaxation of the stack in our DFT code, 10 runs (378 atoms): 290 to 969 s each on 16 vCPUs (AMD EPYC, Intel Xeon)."]}